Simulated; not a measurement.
{"formula": "Li2Fe2NpO6", "space_group": "C2/m", "property": "band gap", "method": {"name": "HSE06, without phonons or spin–orbit coupling", "program": "dft", "known_error": "We have no test on such magnets, and in our tests on four magnetic dioxides of actinides HSE06 missed the measured gap by 0.3 eV on average."}, "notes": ["Whether the gap is direct is judged in the zone of the magnetic cell, which is twice as large as the crystal's primitive cell and folds its bands.", "Spin–orbit coupling, which is left out, splits a partly filled f shell, and may change this gap markedly.", "The remaining notes are on the crystal's structure and ground state.", "A partly filled 5f shell has several states in r²SCAN, and a calculation can end in one that is up to 0.1 eV per atom above the lowest, with another gap and another ranking of the magnetic orders.", "The ground state's moments on neptunium are the spins alone, without the orbital moments that spin–orbit coupling brings. The real moments on neptunium, and their order, may be quite different, or they may vanish.", "r²SCAN puts the filled 5f levels of neptunium too high and the empty ones too low, so the real gap may be much wider than r²SCAN's, as it was by 1.5 to 2 eV in our tests of three dioxides.", "r²SCAN+U can choose the wrong magnetic order, or give one to a crystal that really has none."], "structure": {"cell": {"a": 5.736, "b": 8.764, "c": 5.49, "beta": 116.36}, "sites": [["Li", "4g", 0, 0.3455, 0], ["Fe", "4h", 0, 0.1793, 0.5], ["Np", "2a", 0, 0, 0], ["O", "4i", 0.2216, 0, 0.7819], ["O", "8j", 0.2163, 0.1765, 0.2473]], "relaxed_in": "r²SCAN+U (U = 2.5 eV on Fe)", "starting_structure": "a calculated one from the Alexandria database"}, "values": {"band_gap_eV": 1.76, "gap_type": "indirect, but nearly direct", "least_direct_gap_eV": 1.77, "band_gap_with_spin_orbit_eV": null, "sizes_of_the_largest_moments_within_atomic_spheres_μB": {"Fe": 3.43, "Np": 1.21, "O": 0.12}}, "ground_state": {"method": "r²SCAN+U", "program": "dft", "energy_above_hull_meV_per_atom": 133, "band_gap_eV": 1.17, "band_gap_with_spin_orbit_eV": 1.03, "magnetic_order": "antiferromagnetic"}, "notes_on_the_results": {"notes": ["HSE06 with spin–orbit coupling isn't set up here for magnets. The change that the coupling makes in r²SCAN+U would leave a gap of 1.62 eV, but what it does to this partly filled shell there needn't hold in HSE06."]}, "run_times": {"this_property": ["HSE06 single point, 2 runs (22 atoms, 32 k-points, spin-polarised): 3.9 to 4.5 min each on 16 vCPUs (Intel Xeon).", "PBEsol+U single point, 2 runs (22 atoms, 12 k-points, spin-polarised): 22 to 88 s each on 4 vCPUs (Intel Xeon).", "PBEsol+U search for the lowest filling of the orbitals (22 atoms, 12 k-points, spin-polarised, light settings): 3.0 min on 4 vCPUs (Intel Xeon).", "Together these used 2.6 vCPU-hours."]}}